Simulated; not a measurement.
{"formula": "Li2TlVSe4", "space_group": "I-42m", "property": "Bader charges", "method": {"name": "r²SCAN+rVV10, with Bader's analysis of the density", "program": "our DFT code", "known_error": "In our tests on over 100 crystals, our DFT code's and VASP's mean charges of an element differed by 0.01 e in the median, and by about 0.3 e at most, in perchlorates, where our DFT code's match a calculation with all the electrons."}, "notes": ["A Bader charge is not an oxidation state: in a salt it's usually smaller, and in an alloy it also counts how the atoms share the space.", "Our own script averages the atoms' charges, and gives any maximum of the density on a bond between two like atoms of a non-metal or metalloid to those atoms.", "The values leave out spin–orbit coupling.", "The remaining notes are on the crystal's structure and ground state.", "Without spin–orbit coupling, a narrow gap in r²SCAN+rVV10 of a compound of Sb, Te, Hg or Tl can be too wide as well as too narrow."], "values": {"mean_charges_e": {"Li": 0.9, "Tl": 0.6, "V": 1.47, "Se": -0.96}, "mean_basin_volumes_Å3": {"Li": 4.2, "Tl": 29.6, "V": 10.7, "Se": 37.6}}, "structure": {"cell": {"a": 6.881, "c": 8.407}, "sites": [["Li", "4d", 0, 0.5, 0.25], ["Tl", "2a", 0, 0, 0], ["V", "2b", 0, 0, 0.5], ["Se", "8i", 0.1905, 0.1905, 0.3425]], "relaxed_in": "r²SCAN+rVV10", "starting_structure": "a calculated one from the Alexandria database"}, "ground_state": {"method": "r²SCAN+rVV10", "program": "our DFT code", "energy_above_hull_meV_per_atom": 62, "magnetic_order": "none"}, "run_times": {"this_property": ["Our DFT code, r²SCAN+rVV10 single point with Bader charges (8 atoms, 192 k-points): 32 s on 4 vCPUs (Intel Xeon)."]}}